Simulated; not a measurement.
{"guest": "Ta", "face": "C54-TiSi₂(131)", "about": "Ta in place of Si, from the face inwards. That bears on whether it gathers at the face of a growing film of TiSi2, or is buried in it. The face was cut from the crystal with a = 4.81, b = 8.27, c = 8.54 Å, with Si and Ti outermost.", "method": "Plane-wave PAW DFT in VASP 6.6.1, with its usual datasets at 450 eV. rev-vdW-DF2 made the structures, from the proposals of the learned potential PET-MAD. RPBE, BEEF-vdW and r²SCAN+rVV10 are single points on those, with all lengths scaled to each one's own lattice. The face is an ideal one, in a small cell with no other defect, and energies are electronic unless they say otherwise. The slab is Ti20Si40, 9.8 Å thick with its lowest 18 atoms held, in a cell of 0.74 nm² by 23.3 Å. Its k-mesh is 3×2 shifted for structures and 4×4 shifted for energies, which are extrapolated from a Gaussian smearing of 0.2 eV, and have a dipole correction. The slab's runs have no spin, and each state was tested for a magnet from one start in rev-vdW-DF2. Against rev-vdW-DF2's, lengths are +0.7% in RPBE, -0.1% in BEEF-vdW, -0.4% in r²SCAN+rVV10. The guest is counted from solid Ta, and the atom that it replaces from solid Si, which needn't be in equilibrium with this compound.", "search": "One Si atom was replaced in each of 4 of its planes. At each site, PET-MAD relaxed 32 starts up to 1.5 Å off the site, and DFT the lowest one or two that stayed within 2.4 Å of it and left the other atoms on theirs. Any structure in which whole planes of the film had slid was set aside, even if lower, since these values are for the unfaulted film. The guest may be lower between the atoms, on top of the face, or where a neighbour has filled the site, none of which is sought here, and nor is any barrier.", "known_errors": ["Our check against measurements, mostly quoted ones, had only lone atoms in pure metals, with no halogen and only two on a lattice site. It added the interstitials' zero-point energies. For the deepest H's energy against the enthalpy of solution in the bulk, in 14 cases (H), rev-vdW-DF2 was off by a mean 0.11 eV (24% of their mean size), and by 21% in the changes between them, which met our mark. The first figure is 42% in RPBE, 52% in BEEF-vdW and 23% in r²SCAN+rVV10. For the face's state against the deepest, beside the enthalpy of segregation, in 15 cases (C, S, Si and H), rev-vdW-DF2 was off by a mean 0.29 eV (23% of their mean size), and by 56% in the changes between them, which missed our mark. The first figure is 25% in RPBE, 25% in BEEF-vdW and 30% in r²SCAN+rVV10. Those on a lattice site were off by 0.70 eV (50%) and 0.75 eV (79%), against measurements that we had marked beforehand as weak.", "In random samples, the differences between a case's states and tops moved by a mean 0.01 eV (1% of their mean size) and at most 0.10 eV, in 174 cases, with two more k-points each way in rev-vdW-DF2. Lone atoms' formation energies then moved by a mean 0.01 eV (1% of their mean size) and at most 0.14 eV, in 171 cases. The Bader charges' grid wasn't tested.", "Our DFT code, a second code with its own datasets, differed on the energies between states and tops by a mean 0.02 eV (1% of their mean size) and at most 0.14 eV, in 122 cases, and in r²SCAN+rVV10 by a mean 0.02 eV (1% of their mean size) and at most 0.15 eV, in 122 cases. It didn't repeat the formation energies.", "On lattice sites, a larger slab moved those differences in rev-vdW-DF2 by a mean 0.11 eV (13% of their mean size) and at most 0.53 eV, in 18 cases, and the formation energies by a mean 0.09 eV (5% of their mean size) and at most 0.59 eV, in 20 cases.", "Between the atoms, a larger slab moved those differences in rev-vdW-DF2 by a mean 0.08 eV (4% of their mean size) and at most 0.37 eV, in 9 cases, and the formation energies by a mean 0.05 eV (4% of their mean size) and at most 0.20 eV, in 9 cases.", "With three times the starts, on the same potential, 1 of 119 states and 1 of 15 tops were new or over 0.05 eV lower."], "sites": [{"site_under_the_outermost_atoms_Å": 0.0, "the_guest_lies": "in the site", "formation_energy_eV": {"rev-vdW-DF2": 1.76, "RPBE": 1.7, "BEEF-vdW": 1.78, "r²SCAN+rVV10": 1.82, "range": "0.12 eV, 7% of their mean size", "signs": "agree"}, "energy_over_that_at_4.6_Å_eV": {"rev-vdW-DF2": 0.23, "RPBE": 0.18, "BEEF-vdW": 0.21, "r²SCAN+rVV10": 0.24, "range": "0.06 eV, 28% of their mean size", "signs": "agree"}, "in_rev-vdW-DF2": {"move_off_the_site_Å": 0.13, "height_over_the_clean_face's_outermost_atoms_Å": -0.1, "nearest_neighbours_Å": {"Ti": [2.59, 2.6, 2.68, 2.9], "Si": [2.62, 2.68, 2.75, 2.9, 3.05]}, "bader_charge_e": 0.1, "largest_move_of_a_film_atom_Å": 0.14, "it_and_its_neighbours_Å": "Ta 0.00 0.00 -0.10; Ti -1.27 -2.20 -0.63; Ti 0.88 2.38 -0.65; Si 1.46 -2.14 -0.49; Ti -1.28 0.60 -2.37; Si -2.67 -0.08 0.10; Si 1.50 0.58 -2.33; Si -1.79 2.26 -0.49; Ti 2.90 -0.05 -0.04; Si 0.15 -1.49 -2.77"}}, {"site_under_the_outermost_atoms_Å": 0.5, "the_guest_lies": "in the site", "formation_energy_eV": {"rev-vdW-DF2": 0.58, "RPBE": 0.52, "BEEF-vdW": 0.56, "r²SCAN+rVV10": 0.5, "range": "0.08 eV, 15% of their mean size", "signs": "agree"}, "energy_over_that_at_4.6_Å_eV": {"rev-vdW-DF2": -0.95, "RPBE": -1.0, "BEEF-vdW": -1.01, "r²SCAN+rVV10": -1.08, "range": "0.13 eV, 13% of their mean size", "signs": "agree"}, "in_rev-vdW-DF2": {"move_off_the_site_Å": 0.31, "height_over_the_clean_face's_outermost_atoms_Å": -0.47, "nearest_neighbours_Å": {"Si": [2.54, 2.68, 2.7, 2.9, 2.91, 2.98], "Ti": [2.66, 2.75, 2.84, 2.99]}, "bader_charge_e": 0.43, "largest_move_of_a_film_atom_Å": 0.29, "it_and_its_neighbours_Å": "Ta 0.00 0.00 -0.47; Si -0.41 -2.43 0.13; Ti 0.90 -1.65 -2.35; Si 1.49 2.17 0.02; Si -2.69 0.25 -0.49; Ti -1.34 2.35 -0.01; Ti -1.21 0.79 -2.91; Si 1.52 0.77 -2.81; Si -1.77 -1.58 -2.16; Si 2.08 -2.07 0.02; Ti 2.98 0.15 -0.61"}}, {"site_under_the_outermost_atoms_Å": 2.8, "the_guest_lies": "in the site", "formation_energy_eV": {"rev-vdW-DF2": 1.21, "RPBE": 1.15, "BEEF-vdW": 1.21, "r²SCAN+rVV10": 1.19, "range": "0.06 eV, 5% of their mean size", "signs": "agree"}, "energy_over_that_at_4.6_Å_eV": {"rev-vdW-DF2": -0.32, "RPBE": -0.37, "BEEF-vdW": -0.36, "r²SCAN+rVV10": -0.38, "range": "0.06 eV, 17% of their mean size", "signs": "agree"}, "in_rev-vdW-DF2": {"move_off_the_site_Å": 0.22, "height_over_the_clean_face's_outermost_atoms_Å": -2.95, "nearest_neighbours_Å": {"Si": [2.62, 2.65, 2.71, 2.72, 2.73, 3.0, 3.07, 3.18], "Ti": [2.65, 2.66, 2.72, 2.8, 2.9]}, "bader_charge_e": 0.33, "largest_move_of_a_film_atom_Å": 0.23, "it_and_its_neighbours_Å": "Ta 0.00 0.00 -2.95; Si 1.48 2.04 -2.24; Si -0.64 -2.48 -2.27; Ti -1.37 2.14 -2.19; Ti 0.82 -1.92 -4.61; Si -2.71 0.01 -2.85; Si 1.45 0.50 -5.19; Ti -1.35 0.58 -5.24; Si 1.34 -0.64 -0.66; Ti -1.32 -0.70 -0.59; Ti 2.90 -0.05 -2.83; Si 0.07 2.57 -4.50; Si -1.92 -1.81 -4.53; Si 0.08 1.38 -0.09"}}, {"site_under_the_outermost_atoms_Å": 4.6, "the_guest_lies": "in the site", "formation_energy_eV": {"rev-vdW-DF2": 1.53, "RPBE": 1.52, "BEEF-vdW": 1.57, "r²SCAN+rVV10": 1.58, "range": "0.06 eV, 4% of their mean size", "signs": "agree"}, "in_rev-vdW-DF2": {"move_off_the_site_Å": 0.15, "height_over_the_clean_face's_outermost_atoms_Å": -4.72, "nearest_neighbours_Å": {"Ti": [2.59, 2.6, 2.73, 2.86, 2.87], "Si": [2.64, 2.66, 2.72, 2.74, 2.8, 3.04, 3.07]}, "bader_charge_e": 0.3, "largest_move_of_a_film_atom_Å": 0.1, "it_and_its_neighbours_Å": "Ta 0.00 0.00 -4.72; Ti 0.79 2.43 -5.16; Ti -1.35 -2.17 -5.18; Si 1.47 -2.16 -5.14; Si -0.64 1.77 -2.84; Si 1.42 0.66 -6.94; Ti -1.38 0.63 -6.99; Si -2.73 -0.07 -4.60; Si 1.35 -0.66 -2.36; Ti 2.86 -0.05 -4.59; Ti -1.37 -0.62 -2.27; Si -1.95 2.29 -5.13; Si 0.07 -1.45 -7.43"}}], "run_times": ["rev-vdW-DF2 single points on a crystal at several volumes in VASP, 3 runs (1 to 6 atoms): 395 to 784 s each on 16 vCPUs (AMD EPYC).", "RPBE single points on a crystal at several volumes in VASP, 3 runs (1 to 6 atoms): 23 to 281 s each on 16 vCPUs (AMD EPYC).", "BEEF-vdW single points on a crystal at several volumes in VASP, 3 runs (1 to 6 atoms): 386 to 917 s each on 16 vCPUs (AMD EPYC).", "r²SCAN+rVV10 single points on a crystal at several volumes in VASP, 3 runs (1 to 6 atoms): 97 to 1,004 s each on 16 vCPUs (AMD EPYC).", "a search with the learned potential PET-MAD, 5 runs (60 atoms): 48 to 58 s each on 16 vCPUs (AMD EPYC, Intel Xeon).", "rev-vdW-DF2 relaxation of a slab in VASP, with the learned potential PET-MAD choosing the steps, 7 runs (60 atoms): 677 to 1,246 s each on 16 vCPUs (AMD EPYC, Intel Xeon).", "rev-vdW-DF2 single point on a slab in VASP, with Bader's charges by critic2, 5 runs (60 atoms): 597 to 2,413 s each on 16 vCPUs (AMD EPYC, Intel Xeon).", "RPBE, BEEF-vdW and r²SCAN+rVV10 single points on a slab in VASP, 5 runs (60 atoms): 2,261 to 5,119 s each on 16 vCPUs (AMD EPYC, Intel Xeon).", "rev-vdW-DF2 test for spin in VASP, 5 runs (60 atoms): 1,679 to 5,371 s each on 16 vCPUs (AMD EPYC, Intel Xeon)."]}